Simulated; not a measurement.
{"formula": "Y2Mg6Zr", "space_group": "P6/mmm", "property": "orbital make-up of the electronic states", "method": {"name": "r²SCAN, with Löwdin's projections of the states", "program": "our DFT code", "known_error": "In our tests on 61 crystals, our DFT code and VASP agreed within 0.05 eV on a centre and 1 point on a share nine times in ten, but another choice of orbitals often changes a share by 10 to 60% of itself, and typically moves a centre by 0.1 eV, or by 0.3 for an early metal's d and 0.7 for a metal's p."}, "notes": ["Our DFT code projects the states on free atoms' orbitals, made orthogonal by Löwdin's method, and our own script averages over energy, so counts and shares are approximate.", "A shell's centre is the mean energy of the middle 80% of its filled states, over all its element's atoms, and its marks are the means around their 10% and 90% points. Its count includes its share of the bonds, so a formally empty shell has one too.", "Energies are from the Fermi level, and states are counted down to −17 eV. A shell may have gaps between its marks, so its centre is a mean and needn't be a level. Weight in a distant band can pull a mark far out, and the centre too.", "Densities of states are of both spins, and are converged to about 5%, except beside narrow peaks and in dips. Those at the Fermi level are averaged over about 0.1 eV, so beside a steep edge they take in its tail.", "The d shell of Y is wide enough to take in part of the neighbours' states, so its weight in the filled states and at the Fermi level can be too high."], "caution": "Some of these results are doubtful; see the notes after them.", "values": {"filled_shells": {"Y 4d": {"electrons_per_atom": 2.6, "centre_eV": -1.25, "lower_mark_eV": -3.1, "upper_mark_eV": -0.2}, "Zr 4d": {"electrons_per_atom": 3.5, "centre_eV": -1.13, "lower_mark_eV": -2.9, "upper_mark_eV": -0.2}}, "states_at_the_fermi_level_per_eV_per_atom": 0.73, "mean_states_per_eV_per_atom_in_ranges_from_the_fermi_level": {"−1.5 to 0 eV": 0.73, "−0.3 to 0 eV": 0.74, "0 to 0.3 eV": 0.88, "0 to 1.5 eV": 0.76}, "shares_at_the_fermi_level_percent": {"Y 4d": 36, "Zr 4d": 22, "the rest": 42}, "states_at_the_fermi_level_per_eV_per_atom_of_its_element": {"Y 4d": 1.18, "Zr 4d": 1.45}}, "structure": {"cell": {"a": 8.877, "c": 3.276}, "sites": [["Y", "2c", "1/3", "2/3", 0], ["Mg", "6k", 0.3253, 0, 0.5], ["Zr", "1a", 0, 0, 0]], "relaxed_in": "r²SCAN", "starting_structure": "a calculated one from the Alexandria database"}, "ground_state": {"method": "r²SCAN", "program": "our DFT code", "energy_above_hull_meV_per_atom": 81, "magnetic_order": "ferromagnetic"}, "notes_on_the_results": {"notes": ["Within 1.5 eV of the Fermi level the density of states, per eV and atom and averaged over about 0.1 eV, is highest (1.01) at +0.35 eV. It stays above half of that from −1.58 to +0.62 eV, which reaches beyond those 1.5 eV. Within 1.5 eV of the Fermi level it is lowest (0.49) at +0.70 eV.", "The rest of the states lies in shells that aren't named, such as most elements' outer s, or in no orbital, as between the atoms. At the Fermi level it is so large that the named shells are a poor description. Most metals' empty p shells aren't projected on, so their neighbours' counts and shares take in part of that weight.", "The remaining notes are on the crystal's structure and ground state.", "DFT often gives a metal weak moments that the real one lacks, so this one's may not be real."]}, "run_times": {"this_property": ["Our DFT code, r²SCAN single point with density of states, 2 runs (9 atoms, 1,620-point k-mesh for the density of states, spin-polarised): 41 s (275 k-points) and 45 s (784 k-points) on 16 vCPUs (AMD EPYC)."]}}